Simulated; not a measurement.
{"material": "amorphous Si₀.₇P₀.₃O₂.₁₅ on GaN", "family": "amorphous insulators on GaN and silicon carbide", "design": {"channel": "GaN", "host": "Si", "guest": "P", "share": 0.3, "nitrogen": 0}, "what": "one periodic stack of amorphous Si₀.₇P₀.₃O₂.₁₅ and GaN(0001), with two interfaces", "formula": "Ga120H18N120O95P12Si28", "method": "Quenched from the melt with the learned potential PET-MAD, and partly relaxed in r²SCAN with the channel's inner planes held. The barriers use this stack's line-up, HSE06 edges for the channel, and dielectric-dependent PBE0 edges for the vibrating glass. The channel is two mirrored halves, whose backs are capped with hydrogen and face each other across a gap.", "check_against_measurements": {"summary": "Barriers for holes were compared with 18 photoemission values from three groups, mostly of simple oxides on GaN. A change of insulator within one group's values was 0.63 eV off, against 1.03 eV for predicting no change, but among the metal oxides alone it was hardly better than predicting no change. Barriers for electrons failed the same check (1.6 eV off, no better than no change), and oxynitrides, the interface's own dipole and the other properties are unchecked.", "properties": {"barrier for holes": {"bar": "missed, with an error in a change of 0.63 eV, where 0.5 was allowed and predicting no change gives 1.03", "least_change_taken_as_resolved": "0.65 eV"}}, "failed": {"barrier for electrons": "an error in a change of 1.63 eV, against a bar of 0.50 and 1.60 for predicting no change"}}, "known_limit": "Against 12 measured cases on GaN and SiC, ten of this method's conduction edges were within about 0.8 eV, as often high as low. MgO's was about 3 eV too low, and that of an oxide of Al and Ti 1.5 eV too high. So a change in the barrier for electrons between insulators was no better than predicting none.", "caveats": ["By our own rule, a cell is partly crystallised if its cations' strongest Bragg peak is over half a perfect crystal's. Glassy ones have 0.15 to 0.4 of it, and some lie between.", "The hybrid's gaps of these glasses can miss those of real films by about 2 eV either way. Silica's is 9.9 eV against a measured 8.9 (Afanas'ev and Stesmans, 2000), and MgO's barriers on GaN are 2.3 eV for holes and 0.1 for electrons, against a measured 1.2 and 2.8 (Supardan and colleagues, 2019)."], "against_photoemission": "This very pair wasn't compared. In the check's SiO₂ on GaN, the barrier for holes is within 0.1 eV of the median of 2 series of measurements (whose values span 1.2 eV). This design may miss by another amount.", "quench_ps": 13.8, "partly_crystallised": false, "strongest_bragg_peak_of_the_cations": 0.248, "barriers_ev": {"electrons": 4.546, "holes": 1.673}, "r2scan_gap_at_one_k_point_ev": 0.148, "largest_force_left_ev_angstrom": 0.033, "structure_from_learned_potential": {"lattice_angstrom": [[9.567, 5.524, 0.0], [-9.567, 5.524, 0.0], [0.0, 0.0, 48.087]], "sites_fractional": [["Ga", 0.0062, 0.5117, 0.5839], ["Ga", 0.1782, 0.8509, 0.5856], ["Ga", 0.0001, 0.0049, 0.5845], ["Ga", 0.1703, 0.3334, 0.582], ["Ga", 0.3343, 0.6663, 0.5843], ["Ga", 0.3383, 0.1753, 0.5791], ["Ga", 0.5016, 0.5049, 0.5797], ["Ga", 0.665, 0.8379, 0.5843], ["Ga", 0.5024, 0.0041, 0.5813], ["Ga", 0.6754, 0.3381, 0.5826], ["Ga", 0.8277, 0.6677, 0.5845], ["Ga", 0.8394, 0.1776, 0.5832], ["N", 0.171, 0.6791, 0.572], ["N", 0.3372, 0.0058, 0.5683], ["N", 0.1662, 0.1641, 0.5683], ["N", 0.3327, 0.5009, 0.5689], ["N", 0.4968, 0.8343, 0.57], ["N", 0.5105, 0.341, 0.5688], ["N", 0.6697, 0.6755, 0.5694], ["N", 0.8324, 0.0078, 0.5711], ["N", 0.6716, 0.1691, 0.5696], ["N", 0.8401, 0.5094, 0.5702], ["N", 0.0022, 0.8345, 0.5729], ["N", 0.004, 0.3431, 0.5709], ["Ga", 0.1675, 0.669, 0.5303], ["Ga", 0.3331, 0.9994, 0.5285], ["Ga", 0.1657, 0.1655, 0.5285], ["Ga", 0.3327, 0.5003, 0.5287], ["Ga", 0.4994, 0.8328, 0.5295], ["Ga", 0.5021, 0.3344, 0.5285], ["Ga", 0.6681, 0.6687, 0.5291], ["Ga", 0.8329, 0.0008, 0.5299], ["Ga", 0.6675, 0.1668, 0.529], ["Ga", 0.8347, 0.5019, 0.5296], ["Ga", 0.0007, 0.8332, 0.5307], ["Ga", 0.0002, 0.3347, 0.5295], ["N", 0.0, 0.5, 0.5162], ["N", 0.1667, 0.8333, 0.5162], ["N", 0.0, 0.0, 0.5162], ["N", 0.1667, 0.3333, 0.5162], ["N", 0.3333, 0.6667, 0.5162], ["N", 0.3333, 0.1667, 0.5162], ["N", 0.5, 0.5, 0.5162], ["N", 0.6667, 0.8333, 0.5162], ["N", 0.5, 0.0, 0.5162], ["N", 0.6667, 0.3333, 0.5162], ["N", 0.8333, 0.6667, 0.5162], ["N", 0.8333, 0.1667, 0.5162], ["Ga", 0.0, 0.5, 0.4755], ["Ga", 0.1667, 0.8333, 0.4755], ["Ga", 0.0, 0.0, 0.4755], ["Ga", 0.1667, 0.3333, 0.4755], ["Ga", 0.3333, 0.6667, 0.4755], ["Ga", 0.3333, 0.1667, 0.4755], ["Ga", 0.5, 0.5, 0.4755], ["Ga", 0.6667, 0.8333, 0.4755], ["Ga", 0.5, 0.0, 0.4755], ["Ga", 0.6667, 0.3333, 0.4755], ["Ga", 0.8333, 0.6667, 0.4755], ["Ga", 0.8333, 0.1667, 0.4755], ["N", 0.1667, 0.6667, 0.4621], ["N", 0.3333, 1.0, 0.4621], ["N", 0.1667, 0.1667, 0.4621], ["N", 0.3333, 0.5, 0.4621], ["N", 0.5, 0.8333, 0.4621], ["N", 0.5, 0.3333, 0.4621], ["N", 0.6667, 0.6667, 0.4621], ["N", 0.8333, 1.0, 0.4621], ["N", 0.6667, 0.1667, 0.4621], ["N", 0.8333, 0.5, 0.4621], ["N", 0.0, 0.8333, 0.4621], ["N", 1.0, 0.3333, 0.4621], ["Ga", 0.1667, 0.6667, 0.4214], ["Ga", 0.3333, 1.0, 0.4214], ["Ga", 0.1667, 0.1667, 0.4214], ["Ga", 0.3333, 0.5, 0.4214], ["Ga", 0.5, 0.8333, 0.4214], ["Ga", 0.5, 0.3333, 0.4214], ["Ga", 0.6667, 0.6667, 0.4214], ["Ga", 0.8333, 1.0, 0.4214], ["Ga", 0.6667, 0.1667, 0.4214], ["Ga", 0.8333, 0.5, 0.4214], ["Ga", 0.0, 0.8333, 0.4214], ["Ga", 1.0, 0.3333, 0.4214], ["N", 0.0, 0.5, 0.4081], ["N", 0.1667, 0.8333, 0.4081], ["N", 0.0, 0.0, 0.4081], ["N", 0.1667, 0.3333, 0.4081], ["N", 0.3333, 0.6667, 0.4081], ["N", 0.3333, 0.1667, 0.4081], ["N", 0.5, 0.5, 0.4081], ["N", 0.6667, 0.8333, 0.4081], ["N", 0.5, 0.0, 0.4081], ["N", 0.6667, 0.3333, 0.4081], ["N", 0.8333, 0.6667, 0.4081], ["N", 0.8333, 0.1667, 0.4081], ["Ga", 0.0, 0.5, 0.3674], ["Ga", 0.1667, 0.8333, 0.3674], ["Ga", 0.0, 0.0, 0.3674], ["Ga", 0.1667, 0.3333, 0.3674], ["Ga", 0.3333, 0.6667, 0.3674], ["Ga", 0.3333, 0.1667, 0.3674], ["Ga", 0.5, 0.5, 0.3674], ["Ga", 0.6667, 0.8333, 0.3674], ["Ga", 0.5, 0.0, 0.3674], ["Ga", 0.6667, 0.3333, 0.3674], ["Ga", 0.8333, 0.6667, 0.3674], ["Ga", 0.8333, 0.1667, 0.3674], ["N", 0.1667, 0.6667, 0.3541], ["N", 0.3333, 1.0, 0.3541], ["N", 0.1667, 0.1667, 0.3541], ["N", 0.3333, 0.5, 0.3541], ["N", 0.5, 0.8333, 0.3541], ["N", 0.5, 0.3333, 0.3541], ["N", 0.6667, 0.6667, 0.3541], ["N", 0.8333, 1.0, 0.3541], ["N", 0.6667, 0.1667, 0.3541], ["N", 0.8333, 0.5, 0.3541], ["N", 0.0, 0.8333, 0.3541], ["N", 1.0, 0.3333, 0.3541], ["H", 0.3333, 1.0, 0.3329], ["H", 0.1667, 0.1667, 0.3329], ["H", 0.3333, 0.5, 0.3329], ["H", 0.5, 0.8333, 0.3329], ["H", 0.6667, 0.6667, 0.3329], ["H", 0.6667, 0.1667, 0.3329], ["H", 0.8333, 0.5, 0.3329], ["H", 0.0, 0.8333, 0.3329], ["H", 1.0, 0.3333, 0.3329], ["Ga", 0.0037, 0.4982, 0.0008], ["Ga", 0.1749, 0.8399, 0.9987], ["Ga", 0.0001, 0.9996, 0.9992], ["Ga", 0.1671, 0.3314, 0.0029], ["Ga", 0.3308, 0.6651, 0.0001], ["Ga", 0.3347, 0.1677, 0.0005], ["Ga", 0.5049, 0.5049, 0.9945], ["Ga", 0.6693, 0.8314, 0.0064], ["Ga", 0.5041, 0.0016, 0.0025], ["Ga", 0.6704, 0.3307, 0.0009], ["Ga", 0.8414, 0.6574, 0.9964], ["Ga", 0.8316, 0.1646, 0.999], ["N", 0.1695, 0.6702, 0.0134], ["N", 0.3374, 0.0036, 0.0145], ["N", 0.1658, 0.1635, 0.0142], ["N", 0.3395, 0.5035, 0.0121], ["N", 0.4993, 0.8265, 0.0142], ["N", 0.5035, 0.3399, 0.0115], ["N", 0.674, 0.6644, 0.0111], ["N", 0.8337, 0.9989, 0.0143], ["N", 0.6693, 0.1646, 0.0146], ["N", 0.8383, 0.4974, 0.0144], ["N", 0.0021, 0.8311, 0.0108], ["N", 0.9989, 0.3288, 0.0139], ["Ga", 0.1669, 0.6675, 0.0539], ["Ga", 0.3331, 0.0004, 0.0543], ["Ga", 0.1665, 0.1655, 0.0543], ["Ga", 0.3357, 0.5014, 0.0534], ["Ga", 0.4986, 0.8322, 0.055], ["Ga", 0.5005, 0.3347, 0.0529], ["Ga", 0.6677, 0.6636, 0.0533], ["Ga", 0.8351, 0.0018, 0.0547], ["Ga", 0.6677, 0.1669, 0.0544], ["Ga", 0.8343, 0.5, 0.0541], ["Ga", 0.0001, 0.8324, 0.0526], ["Ga", 0.9992, 0.3326, 0.0542], ["N", 0.0, 0.5, 0.0673], ["N", 0.1667, 0.8333, 0.0673], ["N", 0.0, 0.0, 0.0673], ["N", 0.1667, 0.3333, 0.0673], ["N", 0.3333, 0.6667, 0.0673], ["N", 0.3333, 0.1667, 0.0673], ["N", 0.5, 0.5, 0.0673], ["N", 0.6667, 0.8333, 0.0673], ["N", 0.5, 0.0, 0.0673], ["N", 0.6667, 0.3333, 0.0673], ["N", 0.8333, 0.6667, 0.0673], ["N", 0.8333, 0.1667, 0.0673], ["Ga", 0.0, 0.5, 0.108], ["Ga", 0.1667, 0.8333, 0.108], ["Ga", 0.0, 0.0, 0.108], ["Ga", 0.1667, 0.3333, 0.108], ["Ga", 0.3333, 0.6667, 0.108], ["Ga", 0.3333, 0.1667, 0.108], ["Ga", 0.5, 0.5, 0.108], ["Ga", 0.6667, 0.8333, 0.108], ["Ga", 0.5, 0.0, 0.108], ["Ga", 0.6667, 0.3333, 0.108], ["Ga", 0.8333, 0.6667, 0.108], ["Ga", 0.8333, 0.1667, 0.108], ["N", 0.1667, 0.6667, 0.1213], ["N", 0.3333, 1.0, 0.1213], ["N", 0.1667, 0.1667, 0.1213], ["N", 0.3333, 0.5, 0.1213], ["N", 0.5, 0.8333, 0.1213], ["N", 0.5, 0.3333, 0.1213], ["N", 0.6667, 0.6667, 0.1213], ["N", 0.8333, 1.0, 0.1213], ["N", 0.6667, 0.1667, 0.1213], ["N", 0.8333, 0.5, 0.1213], ["N", 0.0, 0.8333, 0.1213], ["N", 1.0, 0.3333, 0.1213], ["Ga", 0.1667, 0.6667, 0.162], ["Ga", 0.3333, 1.0, 0.162], ["Ga", 0.1667, 0.1667, 0.162], ["Ga", 0.3333, 0.5, 0.162], ["Ga", 0.5, 0.8333, 0.162], ["Ga", 0.5, 0.3333, 0.162], ["Ga", 0.6667, 0.6667, 0.162], ["Ga", 0.8333, 1.0, 0.162], ["Ga", 0.6667, 0.1667, 0.162], ["Ga", 0.8333, 0.5, 0.162], ["Ga", 0.0, 0.8333, 0.162], ["Ga", 1.0, 0.3333, 0.162], ["N", 0.0, 0.5, 0.1753], ["N", 0.1667, 0.8333, 0.1753], ["N", 0.0, 0.0, 0.1753], ["N", 0.1667, 0.3333, 0.1753], ["N", 0.3333, 0.6667, 0.1753], ["N", 0.3333, 0.1667, 0.1753], ["N", 0.5, 0.5, 0.1753], ["N", 0.6667, 0.8333, 0.1753], ["N", 0.5, 0.0, 0.1753], ["N", 0.6667, 0.3333, 0.1753], ["N", 0.8333, 0.6667, 0.1753], ["N", 0.8333, 0.1667, 0.1753], ["Ga", 0.0, 0.5, 0.216], ["Ga", 0.1667, 0.8333, 0.216], ["Ga", 0.0, 0.0, 0.216], ["Ga", 0.1667, 0.3333, 0.216], ["Ga", 0.3333, 0.6667, 0.216], ["Ga", 0.3333, 0.1667, 0.216], ["Ga", 0.5, 0.5, 0.216], ["Ga", 0.6667, 0.8333, 0.216], ["Ga", 0.5, 0.0, 0.216], ["Ga", 0.6667, 0.3333, 0.216], ["Ga", 0.8333, 0.6667, 0.216], ["Ga", 0.8333, 0.1667, 0.216], ["N", 0.1667, 0.6667, 0.2293], ["N", 0.3333, 1.0, 0.2293], ["N", 0.1667, 0.1667, 0.2293], ["N", 0.3333, 0.5, 0.2293], ["N", 0.5, 0.8333, 0.2293], ["N", 0.5, 0.3333, 0.2293], ["N", 0.6667, 0.6667, 0.2293], ["N", 0.8333, 1.0, 0.2293], ["N", 0.6667, 0.1667, 0.2293], ["N", 0.8333, 0.5, 0.2293], ["N", 0.0, 0.8333, 0.2293], ["N", 1.0, 0.3333, 0.2293], ["H", 0.3333, 1.0, 0.2506], ["H", 0.1667, 0.1667, 0.2506], ["H", 0.3333, 0.5, 0.2506], ["H", 0.5, 0.8333, 0.2506], ["H", 0.6667, 0.6667, 0.2506], ["H", 0.6667, 0.1667, 0.2506], ["H", 0.8333, 0.5, 0.2506], ["H", 0.0, 0.8333, 0.2506], ["H", 1.0, 0.3333, 0.2506], ["O", 0.8687, 0.4211, 0.9217], ["O", 0.4772, 0.9289, 0.7811], ["O", 0.3497, 0.6439, 0.7147], ["O", 0.1042, 0.2884, 0.7902], ["Si", 0.6018, 0.5702, 0.9273], ["O", 0.6122, 0.6395, 0.6588], ["Si", 0.0492, 0.2521, 0.6429], ["O", 0.5043, 0.9633, 0.9662], ["O", 0.5084, 0.5472, 0.8987], ["O", 0.7616, 0.9168, 0.6618], ["P", 0.552, 0.0836, 0.7844], ["O", 0.8438, 0.8238, 0.713], ["O", 0.4334, 0.1318, 0.7843], ["O", 0.749, 0.5998, 0.6212], ["Si", 0.5072, 0.526, 0.8657], ["Si", 0.3623, 0.8626, 0.9507], ["Si", 0.7984, 0.778, 0.7442], ["O", 0.1924, 0.9078, 0.7996], ["Si", 0.9144, 0.0836, 0.9437], ["O", 0.4929, 0.7913, 0.6707], ["O", 0.0539, 0.4915, 0.9649], ["O", 0.2089, 0.3447, 0.9659], ["P", 0.9503, 0.3295, 0.735], ["O", 0.484, 0.3938, 0.7635], ["O", 0.6465, 0.4522, 0.926], ["P", 0.3805, 0.0615, 0.6302], ["O", 0.0069, 0.6316, 0.7889], ["Si", 0.1312, 0.9803, 0.8852], ["O", 0.2442, 0.9243, 0.8854], ["O", 0.511, 0.6594, 0.8487], ["O", 0.5701, 0.9099, 0.8441], ["O", 0.8315, 0.1388, 0.9619], ["P", 0.1892, 0.3346, 0.9349], ["O", 0.1668, 0.6923, 0.7379], ["O", 0.2379, 0.5417, 0.7685], ["O", 0.4219, 0.142, 0.9154], ["O", 0.3641, 0.3887, 0.8566], ["O", 0.4853, 0.4947, 0.6178], ["O", 0.4001, 0.8854, 0.9182], ["O", 0.313, 0.6906, 0.9569], ["O", 0.3242, 0.1639, 0.9635], ["Si", 0.3548, 0.7435, 0.689], ["Si", 0.5393, 0.1225, 0.8456], ["O", 0.6932, 0.4629, 0.7296], ["O", 0.9653, 0.3838, 0.7661], ["Si", 0.2154, 0.8413, 0.7234], ["O", 0.2173, 0.6634, 0.6686], ["O", 0.138, 0.259, 0.6164], ["O", 0.4979, 0.0374, 0.6193], ["O", 0.6413, 0.5278, 0.852], ["P", 0.2145, 0.2561, 0.8543], ["O", 0.8371, 0.5458, 0.883], ["P", 0.8431, 0.881, 0.8004], ["O", 0.2258, 0.1993, 0.8246], ["O", 0.0417, 0.2217, 0.9267], ["O", 0.8703, 0.515, 0.8327], ["O", 0.1235, 0.4024, 0.6582], ["Si", 0.1606, 0.5748, 0.9409], ["Si", 0.9178, 0.9575, 0.6518], ["O", 0.2797, 0.6038, 0.6196], ["O", 0.8069, 0.8859, 0.7694], ["O", 0.8582, 0.3831, 0.7216], ["O", 0.8408, 0.3903, 0.6702], ["O", 0.9515, 0.8428, 0.6645], ["Si", 0.0382, 0.5668, 0.8373], ["P", 0.8924, 0.6545, 0.7822], ["Si", 0.9308, 0.7653, 0.6939], ["P", 0.4903, 0.28, 0.6743], ["O", 0.7385, 0.3356, 0.6174], ["O", 0.7024, 0.3184, 0.9647], ["P", 0.2097, 0.8974, 0.8316], ["O", 0.8853, 0.7661, 0.804], ["O", 0.5278, 0.5617, 0.9571], ["O", 0.3759, 0.2968, 0.6843], ["O", 0.0116, 0.5103, 0.6264], ["O", 0.2166, 0.1483, 0.8741], ["P", 0.6241, 0.4898, 0.754], ["O", 0.3435, 0.8728, 0.7021], ["O", 0.9606, 0.0255, 0.8081], ["O", 0.2603, 0.9639, 0.7454], ["O", 0.2104, 0.4748, 0.9236], ["O", 0.0914, 0.488, 0.8167], ["P", 0.6245, 0.8164, 0.8479], ["Si", 0.7754, 0.429, 0.7003], ["Si", 0.9644, 0.5308, 0.8975], ["O", 0.1011, 0.4345, 0.7224], ["O", 0.163, 0.7398, 0.8366], ["O", 0.8279, 0.99, 0.917], ["Si", 0.2982, 0.153, 0.9312], ["O", 0.8486, 0.5992, 0.9607], ["Si", 0.3998, 0.0042, 0.8987], ["O", 0.1038, 0.6361, 0.9166], ["O", 0.7351, 0.7252, 0.9207], ["O", 0.1794, 0.105, 0.7743], ["O", 0.7389, 0.53, 0.7804], ["Si", 0.743, 0.4617, 0.8557], ["O", 0.2979, 0.3029, 0.9221], ["O", 0.5955, 0.799, 0.6194], ["O", 0.7259, 0.8399, 0.8717], ["O", 0.9261, 0.946, 0.6187], ["O", 0.5857, 0.3993, 0.6511], ["O", 0.897, 0.2382, 0.6302], ["O", 0.6108, 0.1298, 0.8159], ["O", 0.7158, 0.8317, 0.8191], ["O", 0.5258, 0.061, 0.8766], ["Si", 0.6131, 0.7911, 0.6522], ["O", 0.3734, 0.1832, 0.6166], ["Si", 0.1006, 0.4315, 0.7865], ["O", 0.8459, 0.5969, 0.6912], ["Si", 0.8175, 0.8583, 0.9008], ["O", 0.6453, 0.643, 0.7481], ["O", 0.9762, 0.0059, 0.9621], ["O", 0.1531, 0.0311, 0.919], ["Si", 0.859, 0.3652, 0.6387], ["O", 0.2235, 0.861, 0.9616], ["O", 0.9608, 0.8802, 0.8879], ["O", 0.6102, 0.2944, 0.6924], ["O", 0.6321, 0.2934, 0.8536], ["O", 0.1079, 0.9286, 0.8467], ["P", 0.6097, 0.5365, 0.6368], ["Si", 0.2742, 0.0298, 0.7755], ["O", 0.4322, 0.1237, 0.6605], ["Si", 0.7706, 0.4486, 0.944], ["O", 0.0172, 0.1192, 0.6616], ["Si", 0.1674, 0.5517, 0.6439], ["O", 0.0409, 0.5171, 0.8694], ["O", 0.3648, 0.0104, 0.8367], ["O", 0.0971, 0.2808, 0.8567], ["O", 0.0855, 0.8264, 0.7056], ["O", 0.24, 0.9248, 0.625], ["Si", 0.1206, 0.1604, 0.7985], ["O", 0.9102, 0.1839, 0.7307], ["Si", 0.2203, 0.5802, 0.7368], ["O", 0.6652, 0.1752, 0.7651], ["O", 0.9163, 0.737, 0.7545]]}, "structure_after_r2scan": {"lattice_angstrom": [[9.567, 5.524, 0.0], [-9.567, 5.524, 0.0], [0.0, 0.0, 48.087]], "sites_fractional": [["Ga", 0.0015, 0.5078, 0.5839], ["Ga", 0.1729, 0.8469, 0.5855], ["Ga", 0.9944, 0.0023, 0.5856], ["Ga", 0.1652, 0.3294, 0.5825], ["Ga", 0.3299, 0.6621, 0.585], ["Ga", 0.3346, 0.1717, 0.5791], ["Ga", 0.4971, 0.5014, 0.58], ["Ga", 0.66, 0.8338, 0.585], ["Ga", 0.4985, 0.0011, 0.5816], ["Ga", 0.6696, 0.3346, 0.5824], ["Ga", 0.822, 0.6643, 0.5854], ["Ga", 0.8351, 0.1744, 0.5842], ["N", 0.1668, 0.6755, 0.572], ["N", 0.3334, 0.0024, 0.5683], ["N", 0.1628, 0.1611, 0.5685], ["N", 0.3285, 0.4974, 0.5691], ["N", 0.4925, 0.8313, 0.5702], ["N", 0.5058, 0.3378, 0.5687], ["N", 0.6651, 0.672, 0.5697], ["N", 0.8277, 0.0047, 0.5713], ["N", 0.6679, 0.1664, 0.5697], ["N", 0.8356, 0.5065, 0.5705], ["N", 0.9972, 0.832, 0.5731], ["N", 0.9999, 0.3401, 0.5708], ["Ga", 0.1671, 0.6687, 0.5304], ["Ga", 0.3328, 0.9992, 0.5286], ["Ga", 0.1652, 0.1652, 0.5287], ["Ga", 0.3321, 0.4998, 0.529], ["Ga", 0.4989, 0.8325, 0.5297], ["Ga", 0.5015, 0.334, 0.5285], ["Ga", 0.6677, 0.6684, 0.5293], ["Ga", 0.8323, 0.0007, 0.5302], ["Ga", 0.6673, 0.1663, 0.5292], ["Ga", 0.8342, 0.5018, 0.5298], ["Ga", 1.0, 0.833, 0.531], ["Ga", 0.9996, 0.3342, 0.5297], ["N", 0.0, 0.5, 0.5162], ["N", 0.1667, 0.8333, 0.5162], ["N", 0.0, 0.0, 0.5162], ["N", 0.1667, 0.3333, 0.5162], ["N", 0.3333, 0.6667, 0.5162], ["N", 0.3333, 0.1667, 0.5162], ["N", 0.5, 0.5, 0.5162], ["N", 0.6667, 0.8333, 0.5162], ["N", 0.5, 0.0, 0.5162], ["N", 0.6667, 0.3333, 0.5162], ["N", 0.8333, 0.6667, 0.5162], ["N", 0.8333, 0.1667, 0.5162], ["Ga", 0.0, 0.5, 0.4755], ["Ga", 0.1667, 0.8333, 0.4755], ["Ga", 0.0, 0.0, 0.4755], ["Ga", 0.1667, 0.3333, 0.4755], ["Ga", 0.3333, 0.6667, 0.4755], ["Ga", 0.3333, 0.1667, 0.4755], ["Ga", 0.5, 0.5, 0.4755], ["Ga", 0.6667, 0.8333, 0.4755], ["Ga", 0.5, 0.0, 0.4755], ["Ga", 0.6667, 0.3333, 0.4755], ["Ga", 0.8333, 0.6667, 0.4755], ["Ga", 0.8333, 0.1667, 0.4755], ["N", 0.1667, 0.6667, 0.4621], ["N", 0.3333, 1.0, 0.4621], ["N", 0.1667, 0.1667, 0.4621], ["N", 0.3333, 0.5, 0.4621], ["N", 0.5, 0.8333, 0.4621], ["N", 0.5, 0.3333, 0.4621], ["N", 0.6667, 0.6667, 0.4621], ["N", 0.8333, 1.0, 0.4621], ["N", 0.6667, 0.1667, 0.4621], ["N", 0.8333, 0.5, 0.4621], ["N", 0.0, 0.8333, 0.4621], ["N", 1.0, 0.3333, 0.4621], ["Ga", 0.1667, 0.6667, 0.4214], ["Ga", 0.3333, 1.0, 0.4214], ["Ga", 0.1667, 0.1667, 0.4214], ["Ga", 0.3333, 0.5, 0.4214], ["Ga", 0.5, 0.8333, 0.4214], ["Ga", 0.5, 0.3333, 0.4214], ["Ga", 0.6667, 0.6667, 0.4214], ["Ga", 0.8333, 1.0, 0.4214], ["Ga", 0.6667, 0.1667, 0.4214], ["Ga", 0.8333, 0.5, 0.4214], ["Ga", 0.0, 0.8333, 0.4214], ["Ga", 1.0, 0.3333, 0.4214], ["N", 0.0, 0.5, 0.4081], ["N", 0.1667, 0.8333, 0.4081], ["N", 0.0, 0.0, 0.4081], ["N", 0.1667, 0.3333, 0.4081], ["N", 0.3333, 0.6667, 0.4081], ["N", 0.3333, 0.1667, 0.4081], ["N", 0.5, 0.5, 0.4081], ["N", 0.6667, 0.8333, 0.4081], ["N", 0.5, 0.0, 0.4081], ["N", 0.6667, 0.3333, 0.4081], ["N", 0.8333, 0.6667, 0.4081], ["N", 0.8333, 0.1667, 0.4081], ["Ga", 0.0, 0.5, 0.3674], ["Ga", 0.1667, 0.8333, 0.3674], ["Ga", 0.0, 0.0, 0.3674], ["Ga", 0.1667, 0.3333, 0.3674], ["Ga", 0.3333, 0.6667, 0.3674], ["Ga", 0.3333, 0.1667, 0.3674], ["Ga", 0.5, 0.5, 0.3674], ["Ga", 0.6667, 0.8333, 0.3674], ["Ga", 0.5, 0.0, 0.3674], ["Ga", 0.6667, 0.3333, 0.3674], ["Ga", 0.8333, 0.6667, 0.3674], ["Ga", 0.8333, 0.1667, 0.3674], ["N", 0.1667, 0.6667, 0.3541], ["N", 0.3333, 1.0, 0.3541], ["N", 0.1667, 0.1667, 0.3541], ["N", 0.3333, 0.5, 0.3541], ["N", 0.5, 0.8333, 0.3541], ["N", 0.5, 0.3333, 0.3541], ["N", 0.6667, 0.6667, 0.3541], ["N", 0.8333, 1.0, 0.3541], ["N", 0.6667, 0.1667, 0.3541], ["N", 0.8333, 0.5, 0.3541], ["N", 0.0, 0.8333, 0.3541], ["N", 1.0, 0.3333, 0.3541], ["H", 0.3333, 1.0, 0.3329], ["H", 0.1667, 0.1667, 0.3329], ["H", 0.3333, 0.5, 0.3329], ["H", 0.5, 0.8333, 0.3329], ["H", 0.6667, 0.6667, 0.3329], ["H", 0.6667, 0.1667, 0.3329], ["H", 0.8333, 0.5, 0.3329], ["H", 0.0, 0.8333, 0.3329], ["H", 1.0, 0.3333, 0.3329], ["Ga", 0.0029, 0.497, 0.0007], ["Ga", 0.1738, 0.8384, 0.9986], ["Ga", 0.9984, 0.9983, 0.9991], ["Ga", 0.1657, 0.3298, 0.003], ["Ga", 0.3297, 0.6638, 0.9999], ["Ga", 0.3328, 0.166, 0.0004], ["Ga", 0.5028, 0.5033, 0.9948], ["Ga", 0.6686, 0.8309, 0.0058], ["Ga", 0.5028, 0.0003, 0.0022], ["Ga", 0.669, 0.3297, 0.001], ["Ga", 0.8394, 0.6556, 0.9964], ["Ga", 0.8307, 0.1635, 0.9992], ["N", 0.1688, 0.6689, 0.0134], ["N", 0.3366, 0.0023, 0.0144], ["N", 0.1643, 0.162, 0.0143], ["N", 0.3379, 0.502, 0.0121], ["N", 0.4985, 0.8254, 0.0141], ["N", 0.5015, 0.338, 0.0116], ["N", 0.6727, 0.6634, 0.0111], ["N", 0.8328, 0.998, 0.0144], ["N", 0.668, 0.1633, 0.0145], ["N", 0.8375, 0.4962, 0.0144], ["N", 0.0009, 0.8298, 0.0107], ["N", 0.9981, 0.3278, 0.014], ["Ga", 0.1668, 0.6674, 0.0538], ["Ga", 0.3331, 0.0003, 0.0541], ["Ga", 0.1662, 0.1653, 0.0542], ["Ga", 0.3354, 0.5013, 0.0533], ["Ga", 0.4986, 0.8321, 0.0548], ["Ga", 0.5, 0.3345, 0.0528], ["Ga", 0.6677, 0.6638, 0.0532], ["Ga", 0.8348, 0.0015, 0.0546], ["Ga", 0.6675, 0.1667, 0.0543], ["Ga", 0.8343, 0.4999, 0.054], ["Ga", 1.0, 0.8323, 0.0524], ["Ga", 0.999, 0.3325, 0.0541], ["N", 0.0, 0.5, 0.0673], ["N", 0.1667, 0.8333, 0.0673], ["N", 0.0, 0.0, 0.0673], ["N", 0.1667, 0.3333, 0.0673], ["N", 0.3333, 0.6667, 0.0673], ["N", 0.3333, 0.1667, 0.0673], ["N", 0.5, 0.5, 0.0673], ["N", 0.6667, 0.8333, 0.0673], ["N", 0.5, 0.0, 0.0673], ["N", 0.6667, 0.3333, 0.0673], ["N", 0.8333, 0.6667, 0.0673], ["N", 0.8333, 0.1667, 0.0673], ["Ga", 0.0, 0.5, 0.108], ["Ga", 0.1667, 0.8333, 0.108], ["Ga", 0.0, 0.0, 0.108], ["Ga", 0.1667, 0.3333, 0.108], ["Ga", 0.3333, 0.6667, 0.108], ["Ga", 0.3333, 0.1667, 0.108], ["Ga", 0.5, 0.5, 0.108], ["Ga", 0.6667, 0.8333, 0.108], ["Ga", 0.5, 0.0, 0.108], ["Ga", 0.6667, 0.3333, 0.108], ["Ga", 0.8333, 0.6667, 0.108], ["Ga", 0.8333, 0.1667, 0.108], ["N", 0.1667, 0.6667, 0.1213], ["N", 0.3333, 1.0, 0.1213], ["N", 0.1667, 0.1667, 0.1213], ["N", 0.3333, 0.5, 0.1213], ["N", 0.5, 0.8333, 0.1213], ["N", 0.5, 0.3333, 0.1213], ["N", 0.6667, 0.6667, 0.1213], ["N", 0.8333, 1.0, 0.1213], ["N", 0.6667, 0.1667, 0.1213], ["N", 0.8333, 0.5, 0.1213], ["N", 0.0, 0.8333, 0.1213], ["N", 1.0, 0.3333, 0.1213], ["Ga", 0.1667, 0.6667, 0.162], ["Ga", 0.3333, 1.0, 0.162], ["Ga", 0.1667, 0.1667, 0.162], ["Ga", 0.3333, 0.5, 0.162], ["Ga", 0.5, 0.8333, 0.162], ["Ga", 0.5, 0.3333, 0.162], ["Ga", 0.6667, 0.6667, 0.162], ["Ga", 0.8333, 1.0, 0.162], ["Ga", 0.6667, 0.1667, 0.162], ["Ga", 0.8333, 0.5, 0.162], ["Ga", 0.0, 0.8333, 0.162], ["Ga", 1.0, 0.3333, 0.162], ["N", 0.0, 0.5, 0.1753], ["N", 0.1667, 0.8333, 0.1753], ["N", 0.0, 0.0, 0.1753], ["N", 0.1667, 0.3333, 0.1753], ["N", 0.3333, 0.6667, 0.1753], ["N", 0.3333, 0.1667, 0.1753], ["N", 0.5, 0.5, 0.1753], ["N", 0.6667, 0.8333, 0.1753], ["N", 0.5, 0.0, 0.1753], ["N", 0.6667, 0.3333, 0.1753], ["N", 0.8333, 0.6667, 0.1753], ["N", 0.8333, 0.1667, 0.1753], ["Ga", 0.0, 0.5, 0.216], ["Ga", 0.1667, 0.8333, 0.216], ["Ga", 0.0, 0.0, 0.216], ["Ga", 0.1667, 0.3333, 0.216], ["Ga", 0.3333, 0.6667, 0.216], ["Ga", 0.3333, 0.1667, 0.216], ["Ga", 0.5, 0.5, 0.216], ["Ga", 0.6667, 0.8333, 0.216], ["Ga", 0.5, 0.0, 0.216], ["Ga", 0.6667, 0.3333, 0.216], ["Ga", 0.8333, 0.6667, 0.216], ["Ga", 0.8333, 0.1667, 0.216], ["N", 0.1667, 0.6667, 0.2293], ["N", 0.3333, 1.0, 0.2293], ["N", 0.1667, 0.1667, 0.2293], ["N", 0.3333, 0.5, 0.2293], ["N", 0.5, 0.8333, 0.2293], ["N", 0.5, 0.3333, 0.2293], ["N", 0.6667, 0.6667, 0.2293], ["N", 0.8333, 1.0, 0.2293], ["N", 0.6667, 0.1667, 0.2293], ["N", 0.8333, 0.5, 0.2293], ["N", 0.0, 0.8333, 0.2293], ["N", 1.0, 0.3333, 0.2293], ["H", 0.3333, 1.0, 0.2506], ["H", 0.1667, 0.1667, 0.2506], ["H", 0.3333, 0.5, 0.2506], ["H", 0.5, 0.8333, 0.2506], ["H", 0.6667, 0.6667, 0.2506], ["H", 0.6667, 0.1667, 0.2506], ["H", 0.8333, 0.5, 0.2506], ["H", 0.0, 0.8333, 0.2506], ["H", 1.0, 0.3333, 0.2506], ["O", 0.8642, 0.415, 0.9223], ["O", 0.4801, 0.928, 0.7798], ["O", 0.3207, 0.6177, 0.7133], ["O", 0.0822, 0.2678, 0.7904], ["Si", 0.5931, 0.5639, 0.927], ["O", 0.5921, 0.6243, 0.6591], ["Si", 0.025, 0.2344, 0.6422], ["O", 0.5004, 0.9582, 0.9661], ["O", 0.4969, 0.537, 0.8989], ["O", 0.7368, 0.9006, 0.6611], ["P", 0.5446, 0.0809, 0.7837], ["O", 0.815, 0.7991, 0.7132], ["O", 0.4156, 0.1159, 0.7847], ["O", 0.7339, 0.5894, 0.6217], ["Si", 0.4997, 0.5153, 0.8659], ["Si", 0.3591, 0.8567, 0.9504], ["Si", 0.7766, 0.7616, 0.745], ["O", 0.1766, 0.8933, 0.8003], ["Si", 0.9059, 0.0777, 0.9435], ["O", 0.4663, 0.7704, 0.6699], ["O", 0.0526, 0.4879, 0.9651], ["O", 0.202, 0.3374, 0.9659], ["P", 0.9211, 0.3088, 0.7355], ["O", 0.4688, 0.3717, 0.7633], ["O", 0.6416, 0.4487, 0.9258], ["P", 0.3701, 0.0515, 0.6303], ["O", 0.9933, 0.6208, 0.7887], ["Si", 0.1193, 0.969, 0.8851], ["O", 0.2328, 0.9128, 0.8864], ["O", 0.4981, 0.6454, 0.849], ["O", 0.5459, 0.8915, 0.8444], ["O", 0.8264, 0.1355, 0.9622], ["P", 0.1826, 0.3265, 0.935], ["O", 0.1381, 0.6662, 0.7364], ["O", 0.2155, 0.5199, 0.7674], ["O", 0.4115, 0.1301, 0.9161], ["O", 0.364, 0.3717, 0.8564], ["O", 0.4705, 0.4778, 0.6178], ["O", 0.3956, 0.8774, 0.9179], ["O", 0.3098, 0.6851, 0.9569], ["O", 0.3097, 0.1516, 0.9637], ["Si", 0.3289, 0.7227, 0.6886], ["Si", 0.5276, 0.115, 0.8454], ["O", 0.6747, 0.461, 0.7277], ["O", 0.9437, 0.3647, 0.7665], ["Si", 0.1906, 0.8193, 0.7235], ["O", 0.1926, 0.6458, 0.6677], ["O", 0.1105, 0.2361, 0.6154], ["O", 0.4874, 0.0265, 0.6197], ["O", 0.6391, 0.5253, 0.8532], ["P", 0.2094, 0.2475, 0.8542], ["O", 0.8324, 0.538, 0.8834], ["P", 0.8265, 0.8648, 0.8008], ["O", 0.2118, 0.1866, 0.8244], ["O", 0.0346, 0.2148, 0.9268], ["O", 0.8621, 0.5045, 0.8332], ["O", 0.1013, 0.3845, 0.6573], ["Si", 0.1575, 0.569, 0.9407], ["Si", 0.8934, 0.9403, 0.6517], ["O", 0.256, 0.5813, 0.6187], ["O", 0.7925, 0.8741, 0.7698], ["O", 0.836, 0.3724, 0.7228], ["O", 0.8204, 0.369, 0.6705], ["O", 0.9294, 0.8291, 0.665], ["Si", 0.0295, 0.5547, 0.8375], ["P", 0.8756, 0.638, 0.7819], ["Si", 0.9082, 0.7483, 0.6941], ["P", 0.4726, 0.2656, 0.6748], ["O", 0.7162, 0.3261, 0.6181], ["O", 0.6945, 0.3154, 0.9648], ["P", 0.1981, 0.8844, 0.832], ["O", 0.8594, 0.743, 0.8041], ["O", 0.5217, 0.5551, 0.9573], ["O", 0.3563, 0.28, 0.6844], ["O", 0.9913, 0.4966, 0.6263], ["O", 0.2047, 0.1365, 0.8741], ["P", 0.6078, 0.4733, 0.7543], ["O", 0.3181, 0.8511, 0.7019], ["O", 0.949, 0.0058, 0.809], ["O", 0.2397, 0.9382, 0.7464], ["O", 0.2054, 0.4674, 0.9237], ["O", 0.0777, 0.4738, 0.8163], ["P", 0.6069, 0.8039, 0.8481], ["Si", 0.7552, 0.4153, 0.7006], ["Si", 0.959, 0.5221, 0.8976], ["O", 0.0719, 0.4073, 0.7222], ["O", 0.1541, 0.7273, 0.837], ["O", 0.8165, 0.9842, 0.9173], ["Si", 0.2865, 0.1409, 0.9313], ["O", 0.8437, 0.5948, 0.9608], ["Si", 0.3904, 0.9945, 0.8986], ["O", 0.0987, 0.6288, 0.9166], ["O", 0.7239, 0.7202, 0.9208], ["O", 0.1634, 0.088, 0.7743], ["O", 0.7259, 0.5076, 0.7794], ["Si", 0.7357, 0.4534, 0.8562], ["O", 0.2901, 0.2929, 0.9224], ["O", 0.5726, 0.778, 0.6189], ["O", 0.7099, 0.8329, 0.872], ["O", 0.9039, 0.9283, 0.6185], ["O", 0.5709, 0.3886, 0.6525], ["O", 0.8753, 0.2247, 0.6287], ["O", 0.5987, 0.1223, 0.8161], ["O", 0.7016, 0.8227, 0.8197], ["O", 0.5161, 0.0539, 0.8765], ["Si", 0.5889, 0.7727, 0.6519], ["O", 0.3646, 0.174, 0.6167], ["Si", 0.081, 0.4122, 0.7863], ["O", 0.8305, 0.5811, 0.6894], ["Si", 0.8046, 0.8526, 0.9005], ["O", 0.6256, 0.6271, 0.7514], ["O", 0.9652, 0.9983, 0.9623], ["O", 0.1411, 0.0208, 0.9191], ["Si", 0.8376, 0.3523, 0.6387], ["O", 0.2209, 0.8552, 0.9616], ["O", 0.948, 0.8739, 0.8879], ["O", 0.5905, 0.278, 0.6932], ["O", 0.6211, 0.2862, 0.8542], ["O", 0.0956, 0.9128, 0.8477], ["P", 0.5942, 0.5227, 0.6372], ["Si", 0.2584, 0.0126, 0.7758], ["O", 0.4166, 0.1099, 0.6607], ["Si", 0.7651, 0.445, 0.9438], ["O", 0.9902, 0.1029, 0.6613], ["Si", 0.1452, 0.5345, 0.6432], ["O", 0.0339, 0.5053, 0.8696], ["O", 0.3516, 0.9991, 0.8373], ["O", 0.1006, 0.2839, 0.8576], ["O", 0.0622, 0.8125, 0.7064], ["O", 0.2295, 0.9154, 0.6249], ["Si", 0.1052, 0.1433, 0.7985], ["O", 0.8728, 0.1617, 0.7308], ["Si", 0.1922, 0.5543, 0.7357], ["O", 0.654, 0.187, 0.7658], ["O", 0.8968, 0.7223, 0.7546]]}, "definitions": "The barrier for holes is the channel's valence edge less the insulator's, and that for electrons is the insulator's conduction edge less the channel's. By our own rule, the glass's valence edge passes over one filled level for every 20 anions, which in oxides usually puts it 0.2 to 0.7 eV under the highest, and with nitrogen can put it further. Its conduction edge passes over up to as many empty levels that are spread over fewer than ten atoms.", "run_times": ["r²SCAN and HSE06 on the channel's crystal (4 atoms): 11 s on 16 vCPUs (Intel Xeon).", "melt, quench and vibrations of the glass with PET-MAD, 6 runs (107 atoms): 1,689 to 2,292 s each on 4 vCPUs (AMD EPYC).", "r²SCAN relaxation of the glass in the DFT code, 6 runs (107 atoms): 137 to 376 s each on 16 vCPUs (AMD EPYC).", "levels of the glass in the DFT code, once with HSE06 and twice with dielectric-dependent PBE0, 6 runs (107 atoms): 205 to 397 s each on 16 vCPUs (AMD EPYC, Intel Xeon).", "melt and quench of the insulator on the channel with PET-MAD, 10 runs (303 atoms): 661 to 2,036 s each on 16 vCPUs (AMD EPYC, Intel Xeon).", "r²SCAN relaxation of the stack in the DFT code, 10 runs (393 atoms): 378 to 1,848 s each on 16 vCPUs (AMD EPYC, Intel Xeon)."]}